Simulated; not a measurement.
{"about": "The threshold displacement energy is the least kinetic energy that one atom of a crystal has to be given for a defect to be left behind. It decides which ions and electrons damage the crystal in plasma etching, ion implantation and electron microscopy, and it depends strongly on the direction of the kick.", "case": "As, bonded to 2 Ga and 2 In, in InGaAs2 (CuAu-ordered zinc blende structure), kicked in one direction (random direction 3, along [−1 0.25 0.08], 41° from pointing at a bonded neighbour)", "series": ["Displacing As, bonded to 2 Ga and 2 In, in InGaAs2 (CuAu-ordered zinc blende structure), as the kick's direction (indexed in pseudo-cubic axes) changes", "Displacing an atom Z, bonded to 2 A and 2 X, in crystals AXZ2 of the CuAu-ordered zinc blende structure, with the kick's direction fixed (random direction 3, along [−1 0.25 0.08], 41° from pointing at a bonded neighbour), as the crystal changes"], "method": "Born–Oppenheimer molecular dynamics in r²SCAN, in VASP (plane waves to 300 eV, the PAW files In_d_GW, Ga, As, one mean-value k-point, no spin, and Gaussian smearing of 0.1 eV), in a cell of 144 atoms at the lattice constants of r²SCAN. One atom of the relaxed crystal is given the kick, and our own velocity Verlet integrator moves the atoms on VASP's forces. Friction on the half of the atoms that lie farthest from the kick stands in for the rest of the crystal. A trajectory ends once every atom is back on a site of its own element, though not necessarily its first one, or once the damage has stopped changing. What is left is then relaxed, and counts as damage if an atom is still out of place and the cell lies over 0.5 eV above the perfect one. The kick is raised in strides of 20%, or more while no atom gets far, and the first stride that leaves damage is halved. Where an atom first went over 1.8 bonds and came back, at under two thirds of the threshold, the kicks 9.5% on either side are tried too. This ordered crystal stands in for the alloy in chips, which is random.", "limits": "The nuclei are classical and start at rest, with no thermal or zero-point motion, which would blur the threshold. The electrons stay in their lowest state without spin, so excited states and doping play no part. The cell as a whole is neutral, though a vacancy and an interstitial in it can take opposite charges. Damage counts as lasting if it's still there at the end, however small the barrier to its healing, so much of it may not survive at room temperature. A stronger kick doesn't always leave more damage, and a narrow window of damage can be missed between the kicks that were tried, or below them.", "tests_of_the_method": "The cell's size, the friction and the rules for ending a trajectory were tested without DFT, on 180 thresholds in eight classical models of Si, diamond, SiC, GaN, CdTe, quartz and MgO, against longer runs in cells of about 4,000 atoms with no friction, and with the damage relaxed in both. Of the thresholds for any damage, 60% were the same and 86% within 20%, but 8% differed by over a factor of 1.5, and those for a vacancy and an interstitial did about as well. In the same models a search in steps of 9.5% found a lower window of damage in a tenth of the cases, a median 30% lower. The PAW files' errors at short range are from two free atoms' energy in r²SCAN, in VASP at 400 eV, less that with all electrons, in PySCF. Of 24 relaxed vacancy–interstitial pairs that were drawn at random (in Al2O3, AlN, GaAs, Ge, MgO, Si3N4, SiC, SiGe, SiO2), and run for 0.5 ps at about 250 K, 24 lasted. ", "lab_check": "In tetrahedral semiconductors this method passed its check against measurements. It sets r²SCAN's least threshold for a vacancy and an interstitial, over 10 to 16 directions, against one study's least threshold for each atom, as measured by irradiation with electrons: Si in Si, 10.4 against 12.9 eV (−19%, Loferski and Rappaport, Phys. Rev. 111, 432 (1958)); Ge in Ge, 9.52 against 14.5 eV (−34%, Loferski and Rappaport, Phys. Rev. 111, 432 (1958)); C in diamond, 31.1 against 35 eV (−11%, Phys. Rev. B 14, 3690 (1976)); C in SiC (3C), 18 against 21 eV (−14%, Limoge, C. R. Physique 9, 370 (2008)); As in GaAs, 10.4 against 10 eV (+4%, Barry et al., IEEE Trans. Nucl. Sci. 37, 1726 (1990)); P in InP, 10.4 against 8 eV (+30%, Massarani and Bourgoin, Phys. Rev. B 34, 2470 (1986)); Ga in GaN, 23.7 against 19 eV (+25%, IEEE Trans. Nucl. Sci. (2002)). The median error is 19%, against a pass mark of 25%. Of the 13 pairs whose measured values differ by a factor of 1.5 or more, 11 are in the right order, against a mark of 80%, and the error in their log ratios is 32% of those ratios' size, against a mark of 50%. Our rule for an empty site was changed after InP's first results had been seen. That is 7 of the 14 atoms that were planned, and the rest were left out for their cost and their little use in chips. Indium in InP wasn't among them, as its two measurements disagree (3 to 4 eV, and 6.7), but our 10.4 eV is at least 55% over both, and with 6.7 the pairs' order would just miss its mark. Our damage may be among any element and has to last only a picosecond or less, whereas a measurement is put down to one element, and sees only defects that last far longer.", "crystal_in_r²SCAN": {"name": "InGaAs2 (CuAu-ordered zinc blende structure)", "axes_in_which_directions_are_indexed_Å": {"a": [4.153, 4.153, 0.0], "b": [-4.153, 4.153, 0.0], "c": [0.0, 0.0, 5.921]}, "volume_per_atom_Å³": 25.53, "masses_Da": {"In": 114.82, "Ga": 69.72, "As": 74.92}, "shortest_distance_between_the_supercell's_images_Å": 17.2, "the_struck_atom's_bonds_Å": {"Ga": [2.48, 2.48], "In": [2.62, 2.62]}, "the_struck_atom's_Bader_charge": -0.73, "mean_Bader_charges": {"In": 0.78, "Ga": 0.68, "As": -0.73}}, "direction": {"name": "random direction 3, along [−1 0.25 0.08], 41° from pointing at a bonded neighbour", "unit_vector": [-0.856, -0.512, 0.076], "atoms_near_its_line": [{"element": "In", "ahead_Å": 0.94, "aside_Å": 2.45}, {"element": "Ga", "ahead_Å": 1.88, "aside_Å": 1.62}, {"element": "As", "ahead_Å": 3.55, "aside_Å": 2.15}, {"element": "In", "ahead_Å": 4.49, "aside_Å": 1.98}]}, "threshold_displacement_energy_in_r²SCAN": {"for_any_lasting_damage": {"eV": 16.4, "between_eV": [15.7, 17.2]}, "for_a_vacancy_and_an_interstitial": {"eV": 16.4, "between_eV": [15.7, 17.2]}, "about": "Each is the middle of the two kicks that it lies between. The second needs an empty site: one that is left over when as many sites as possible are each given an atom of their own, within 0.8 of their shortest bond, or 0.65 for an atom of another element that has a nearer site. The second is usually sought up to three times the first, or 153 eV. The first also counts switched bonds and swapped atoms, if they cost over 0.5 eV. Either counts damage among any of the crystal's elements, and not only the struck one."}, "kicks_tried_in_r²SCAN": [{"kick_eV": 6.91, "outcome": "no damage: the crystal healed", "farthest_move_of_the_struck_atom_Å": 1.71, "most_kinetic_energy_of_another_atom_eV": 1.5, "fs": 223, "steps": 40, "drift_in_energy_as_percent_of_the_kick": 0.3}, {"kick_eV": 8.29, "outcome": "no damage: the crystal healed", "farthest_move_of_the_struck_atom_Å": 2.16, "most_kinetic_energy_of_another_atom_eV": 1.7, "fs": 390, "steps": 68, "drift_in_energy_as_percent_of_the_kick": 0.1}, {"kick_eV": 9.95, "outcome": "no damage: the crystal healed", "farthest_move_of_the_struck_atom_Å": 2.75, "most_kinetic_energy_of_another_atom_eV": 1.9, "fs": 633, "steps": 100, "drift_in_energy_as_percent_of_the_kick": 0.8}, {"kick_eV": 11.9, "outcome": "no damage: the crystal healed as it was relaxed", "farthest_move_of_the_struck_atom_Å": 3.09, "most_kinetic_energy_of_another_atom_eV": 2.1, "fs": 651, "steps": 103, "drift_in_energy_as_percent_of_the_kick": -0.6}, {"kick_eV": 14.3, "outcome": "no damage: the crystal healed", "farthest_move_of_the_struck_atom_Å": 3.91, "most_kinetic_energy_of_another_atom_eV": 2.3, "fs": 566, "steps": 103, "drift_in_energy_as_percent_of_the_kick": -0.3}, {"kick_eV": 15.7, "outcome": "no damage: the crystal healed", "farthest_move_of_the_struck_atom_Å": 4.38, "most_kinetic_energy_of_another_atom_eV": 2.4, "fs": 669, "steps": 118, "drift_in_energy_as_percent_of_the_kick": -0.5}, {"kick_eV": 17.2, "outcome": "damage (empty sites: 1 As; atoms between sites or sharing one: 1 As and 1 Ga; atoms that are shifted, but keep their neighbours: 1 In)", "farthest_move_of_the_struck_atom_Å": 4.66, "most_kinetic_energy_of_another_atom_eV": 2.5, "stored_energy_eV": 5.57, "fs": 820, "steps": 139, "drift_in_energy_as_percent_of_the_kick": -0.2}], "course_of_the_weakest_damaging_kick_in_r²SCAN": {"kick_eV": 17.2, "columns": ["fs", "the struck atom's distance from its site, Å", "its kinetic energy, eV", "the cell's potential energy, eV"], "rows": [[6.41, 0.42, 16.29, 0.9], [8.14, 0.53, 15.74, 1.44], [11.72, 0.76, 14.29, 2.82], [19.51, 1.2, 11.02, 5.23], [28.25, 1.63, 9.46, 5.27], [39.94, 2.18, 8.37, 6.15], [60.73, 3.05, 5.25, 9.31], [88.75, 3.71, 2.07, 10.24], [135.74, 4.1, 0.24, 11.76], [203.97, 4.59, 0.37, 13.76], [305.68, 4.36, 0.28, 10.37], [452.74, 3.96, 0.23, 10.18], [677.07, 4.1, 0.04, 10.26]], "highest_potential_energy": {"eV": 13.81, "as_percent_of_the_kick": 80, "fs": 211.5, "the_struck_atom's_distance_from_its_site_Å": 4.63}, "most_kinetic_energy_of_another_atom": {"element": "Ga", "eV": 2.54, "fs": 32.8}, "closest_approaches_Å": {"As–As": 2.09, "As–Ga": 1.9, "As–In": 2.07, "Ga–Ga": 2.86, "Ga–In": 2.73, "In–In": 2.73}, "error_of_the_PAW_files_for_two_free_atoms_that_close_as_percent_of_the_kick": {"As–As": -0.1, "As–Ga": 0.2, "As–In": -0.1}}, "what_it_leaves_in_r²SCAN": {"kick_eV": 17.2, "the_struck_atom_ends": "sharing a site of Ga with an atom of Ga, 4.2 Å from its start", "empty_sites": [{"element": "As", "from_the_struck_atom's_site_Å": 0.0}], "atoms_out_of_place": 3, "those_atoms": [{"atom": "the struck As (number 2)", "moved_Å": 4.18, "nearest_site": "Ga", "from_that_site_Å": 1.37, "from_the_nearest_empty_site_or_its_periodic_image_Å": 4.18, "shares_that_site_with_number": 81, "neighbours_Å": [["Ga", 2.35], ["As", 2.41], ["As", 2.47], ["In", 2.96]]}, {"atom": "another Ga (number 81)", "moved_Å": 1.09, "nearest_site": "Ga", "from_that_site_Å": 1.09, "from_the_nearest_empty_site_or_its_periodic_image_Å": 5.24, "shares_that_site_with_number": 2, "neighbours_Å": [["As", 2.35], ["As", 2.36], ["As", 2.39]]}, {"atom": "another In (number 0)", "moved_Å": 1.01, "nearest_site": "In", "from_that_site_Å": 1.01, "from_the_nearest_empty_site_or_its_periodic_image_Å": 2.02, "neighbours_Å": [["As", 2.7], ["As", 2.78], ["As", 2.96], ["Ga", 2.96], ["As", 3.14], ["In", 3.44]], "note": "It keeps the neighbours that it started with."}], "atoms_that_took_a_like_atom's_site": 0, "stored_energy_eV": 5.57, "stored_as_percent_of_the_kick": 32}, "energies_by_method": {"about": "Single points in VASP, without spin, on the r²SCAN structures from the kick of 17.2 eV, each less the perfect cell's energy in the same method. They show how far the methods agree on the energies behind the threshold, and aren't thresholds themselves.", "potential_energy_of_its_highest_frame": {"r²SCAN": {"eV": 13.81}, "PBEsol": {"eV": 11.83, "percent_over_r²SCAN": -14.3}, "RPBE": {"eV": 12.28, "percent_over_r²SCAN": -11.1}, "HSE06": {"eV": 14.16, "percent_over_r²SCAN": 2.5}, "with_other_settings": {"r²SCAN on four k-points": {"eV": 13.66, "percent_over_r²SCAN": -1.1}}, "the_methods_agree_on_its_sign": true}, "energy_stored_in_the_relaxed_damage": {"r²SCAN": {"eV": 5.57}, "PBEsol": {"eV": 4.82, "percent_over_r²SCAN": -13.3}, "RPBE": {"eV": 4.81, "percent_over_r²SCAN": -13.7}, "HSE06": {"eV": 5.72, "percent_over_r²SCAN": 2.8}, "with_other_settings": {"r²SCAN on four k-points": {"eV": 5.51, "percent_over_r²SCAN": -1.0}}, "the_methods_agree_on_its_sign": true}, "spin": "In r²SCAN, a start from parallel moments on the atoms around the damage finds no lower state with spin."}, "projectiles_from_r²SCAN's_threshold_for_any_damage": {"about": "The least energy with which each could hand a free atom of this element 16.4 eV, in one head-on collision. These aren't a real ion's thresholds: it loses energy on its way in and pushes on several atoms at once, but in a compound can hand on more by way of another element's atom.", "ions_eV": {"H": 313.0, "He": 85.2, "B": 37.2, "F": 25.4, "Ar": 18.1, "As": 16.4, "Xe": 17.7}, "electron_keV": 402.0}, "structures": {"about": "Lengths are in Å, positions are Cartesian, and atoms are counted from 0.", "primitive_cell": {"symbols": ["In", "Ga", "As", "As"], "cell": [[4.1531, 0.0, 0.0], [0.0, 4.1531, 0.0], [0.0, 0.0, 5.9211]], "positions": [[0.0, 0.0, 0.0], [2.0765, 2.0765, 2.9606], [0.0, 2.0765, 1.5979], [2.0765, 0.0, 4.3232]]}, "struck_atom_of_the_primitive_cell": 2, "supercell_in_primitive_vectors": [[3, 0, 2], [0, 3, 2], [-3, 0, 2]], "struck_atom_of_the_supercell": {"number": 2, "starts_at": [-8.306, 2.077, 13.44]}, "supercell_after_the_kick_of_17.2_eV": {"symbols": ["In", "Ga", "As", "As", "In", "Ga", "As", "As", "In", "Ga", "As", "As", "In", "Ga", "As", "As", "In", "Ga", "As", "As", "In", "Ga", "As", "As", "In", "Ga", "As", "As", "In", "Ga", "As", "As", "In", "Ga", "As", "As", "In", "Ga", "As", "As", "In", "Ga", "As", "As", "In", "Ga", "As", "As", "In", "Ga", "As", "As", "In", "Ga", "As", "As", "In", "Ga", "As", "As", "In", "Ga", "As", "As", "In", "Ga", "As", "As", "In", "Ga", "As", "As", "In", "Ga", "As", "As", "In", "Ga", "As", "As", "In", "Ga", "As", "As", "In", "Ga", "As", "As", "In", "Ga", "As", "As", "In", "Ga", "As", "As", "In", "Ga", "As", "As", "In", "Ga", "As", "As", "In", "Ga", "As", "As", "In", "Ga", "As", "As", "In", "Ga", "As", "As", "In", "Ga", "As", "As", "In", "Ga", "As", "As", "In", "Ga", "As", "As", "In", "Ga", "As", "As", "In", "Ga", "As", "As", "In", "Ga", "As", "As", "In", "Ga", "As", "As"], "cell": [[12.4592, 0.0, 11.8422], [0.0, 12.4592, 11.8422], [-12.4592, 0.0, 11.8422]], "positions": [[-8.92, 0.38, 12.55], [-6.27, 2.36, 14.42], [-10.98, -1.06, 14.11], [-6.27, 0.16, 15.93], [-7.91, 3.67, 12.38], [-6.25, 6.3, 14.83], [-8.28, 6.12, 13.43], [-6.23, 4.2, 16.13], [-8.33, 4.15, 17.7], [-6.21, 6.21, 20.69], [-8.31, 6.21, 19.35], [-6.22, 4.13, 22.04], [-8.3, 8.32, 17.8], [-6.31, 10.5, 20.88], [-8.33, 10.39, 19.42], [-6.18, 8.3, 22.05], [-4.23, 0.02, 5.99], [-2.1, 2.09, 8.89], [-4.2, 2.08, 7.59], [-2.12, 0.01, 10.25], [-4.25, 0.03, 11.8], [-2.01, 2.08, 14.81], [-4.03, 2.1, 13.41], [-2.06, 0.01, 16.18], [-4.24, 0.06, 17.64], [-2.14, 2.13, 20.63], [-4.21, 2.11, 19.28], [-2.3, 0.04, 21.92], [-4.08, 4.17, 11.82], [-2.09, 6.24, 14.81], [-4.15, 6.24, 13.45], [-2.05, 4.16, 16.17], [-4.16, 4.19, 17.7], [-2.05, 6.23, 20.71], [-4.13, 6.23, 19.35], [-2.05, 4.16, 22.06], [-4.16, 8.29, 11.83], [-2.36, 10.4, 14.9], [-4.32, 10.38, 13.43], [-2.1, 8.31, 16.21], [-4.18, 8.35, 17.83], [-2.11, 10.39, 20.74], [-4.23, 10.42, 19.45], [-2.06, 8.3, 22.08], [-4.13, 8.3, 23.69], [-1.97, 10.39, 26.65], [-3.98, 10.41, 25.25], [-2.04, 8.3, 28.01], [-0.25, 0.15, -0.25], [2.07, 2.04, 2.66], [-0.15, 2.08, 1.53], [1.88, 0.21, 4.34], [-0.15, 0.0, 5.98], [2.07, 2.05, 8.84], [-0.03, 2.1, 7.52], [2.04, -0.02, 10.22], [-0.04, 0.01, 11.83], [2.09, 2.0, 14.8], [0.04, 2.08, 13.43], [2.06, -0.04, 16.19], [-0.01, 0.02, 17.8], [2.08, 2.11, 20.84], [0.02, 2.09, 19.4], [2.04, 0.01, 22.17], [0.05, 4.13, 5.84], [2.09, 6.22, 8.89], [0.04, 6.21, 7.48], [2.1, 4.13, 10.23], [0.04, 4.17, 11.85], [2.13, 6.04, 14.79], [0.02, 6.24, 13.47], [2.1, 4.03, 16.2], [0.01, 4.15, 17.79], [2.16, 6.11, 20.87], [0.08, 6.2, 19.42], [2.33, 4.06, 22.35], [0.06, 4.16, 23.64], [2.11, 6.24, 26.63], [0.02, 6.23, 25.27], [2.11, 4.11, 27.86], [-0.02, 8.32, 11.86], [2.87, 9.64, 14.82], [-0.59, 10.53, 13.23], [2.19, 7.96, 16.34], [0.0, 8.29, 17.8], [2.08, 10.36, 20.71], [-0.02, 10.37, 19.38], [2.1, 8.28, 22.08], [0.02, 8.31, 23.68], [2.09, 10.36, 26.65], [0.05, 10.39, 25.27], [2.1, 8.3, 28.01], [0.04, 8.31, 29.62], [2.07, 10.41, 32.63], [0.0, 10.39, 31.23], [2.07, 8.31, 33.97], [4.17, -0.07, 5.76], [6.18, 2.06, 8.81], [4.11, 2.02, 7.41], [6.16, -0.01, 10.2], [4.11, -0.04, 11.82], [6.19, 2.07, 14.81], [4.15, 2.04, 13.42], [6.17, 0.01, 16.19], [4.11, 0.0, 17.82], [6.21, 2.01, 20.86], [4.15, 2.05, 19.44], [5.92, 0.06, 22.37], [4.18, 4.11, 11.82], [6.26, 6.21, 14.8], [4.19, 6.2, 13.42], [6.23, 4.14, 16.18], [4.18, 4.09, 17.8], [6.26, 6.16, 20.81], [4.21, 6.13, 19.45], [6.23, 4.1, 22.19], [4.22, 8.26, 11.79], [6.51, 10.4, 14.83], [4.6, 10.39, 13.34], [6.29, 8.29, 16.17], [4.31, 8.19, 17.88], [6.22, 10.38, 20.68], [4.14, 10.37, 19.3], [6.24, 8.3, 22.07], [4.17, 8.21, 23.68], [6.12, 10.4, 26.67], [4.11, 10.33, 25.26], [6.23, 8.35, 28.04], [8.21, 0.01, 11.83], [10.3, 2.09, 14.79], [8.24, 2.08, 13.42], [10.27, 0.03, 16.2], [8.32, 4.15, 11.81], [10.4, 6.23, 14.8], [8.32, 6.21, 13.43], [10.37, 4.15, 16.17], [8.3, 4.13, 17.8], [10.42, 6.23, 20.7], [8.32, 6.2, 19.4], [10.44, 4.18, 22.08], [8.35, 8.26, 17.77], [10.32, 10.39, 20.64], [8.25, 10.41, 19.26], [10.38, 8.32, 22.06]]}}, "run_times": ["r²SCAN relaxation of the crystal's own cell in VASP (4 atoms): 435 s on 16 vCPUs (Intel Xeon).", "r²SCAN relaxation in VASP (144 atoms): 983 s on 32 vCPUs (AMD EPYC).", "a leg of a r²SCAN trajectory in VASP, 23 runs (144 atoms): 722 to 3,861 s each on 32 vCPUs (AMD EPYC, Intel Xeon).", "r²SCAN relaxation after a trajectory, in VASP, 2 runs (144 atoms): 1,351 to 2,202 s each on 32 vCPUs (AMD EPYC).", "single points in VASP (r²SCAN, PBEsol, RPBE), 3 runs (144 atoms): 347 to 721 s each on 32 vCPUs (AMD EPYC, Intel Xeon).", "single point in VASP (r²SCAN), 4 runs (144 atoms): 709 to 1,815 s each on 32 vCPUs (AMD EPYC, Intel Xeon).", "single points in VASP (r²SCAN, HSE06), 3 runs (144 atoms): 7,110 to 11,560 s each on 32 vCPUs (AMD EPYC, Intel Xeon).", "r²SCAN single point in VASP, with Bader's charges by critic2 (144 atoms): 457 s on 32 vCPUs (Intel Xeon)."]}